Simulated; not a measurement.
{"property": "capture of carriers at a defect's level", "host": "monoclinic HfO₂", "formula": "HfO2", "space_group": "P2_1/c", "defect": "N on a site of O next to Ti on a site of Hf", "symbol": "N_O–Ti_Hf", "level": "(+3/+2)", "lies_on": "site 2 of O's 2 kinds (3 Hf at a mean 2.08 Å in the crystal)", "series": ["Capture at the levels of N_O–Ti_Hf in monoclinic HfO₂", "Capture at the (+3/+2) level of N_O in monoclinic HfO₂, alone and with a neighbouring defect", "Capture at the (+3/+2) level of Ti_Hf in monoclinic HfO₂, alone and with a neighbouring defect"], "method": "Every value is calculated by DFT, and not measured, in our plane-wave PAW DFT code. Each is under its method's name: the screened hybrid HSE06; DD-r²SCAN, which is r²SCAN with a share of 1/ε∞ = 0.22 of unscreened exact exchange; the middle-range hybrid HISS; or plain r²SCAN, whose gap is too narrow. The cell has 144 sites, on r²SCAN's lattice, with one mean-value k-point and smooth cutoffs centred on 510 eV (HSE06 and HISS) and 540 eV (DD-r²SCAN and r²SCAN). Each charge's start came from a search of many sites, shapes and spins in r²SCAN and HSE06, on an earlier build. HSE06 relaxed those starts. To find two states that a downhill path joins, one charge's structure is then given the other charge and relaxed. Each method relaxed both states at those spins, and followed each along the line through the minima, with closed shells kept unpolarised. Lower electronic states were searched for at both minima's structures, and not at the other points. The points take a looser SCF tolerance than the default, which moved a test's energy by under 0.2 meV. Where the carrier leaves its orbital on the defect, the difference of the two curves is extended as a straight line. Levels have Kumagai and Oba's correction (Phys. Rev. B 89, 195205), and count from that method's own band edges. The ions beyond the cell are added, as a second vibration that a point charge displaces, to the relaxation energies, Huang–Rhys factors, light, barriers and cross-sections. Cross-sections follow Alkauskas, Yan and Van de Walle (Phys. Rev. B 90, 075202), on each method's anharmonic curves. All take HSE06's electron–phonon coupling with the bands within 26 meV of the edge, uncorrected for the cell's charge, and a point charge's Sommerfeld factor at HSE06's harmonic mean mass. That analysis is by our own code. There is no spin–orbit coupling, dispersion term, vibrational entropy or narrowing of the gap by vibrations.", "lab_check": {"result": "This kind missed most of the marks that were set before it was compared with measurements. Only its levels passed. The figures are HSE06's, mostly for Si, Ge and GaN, and no gate oxide or silicon nitride was checked.", "levels": "Passed in HSE06 and DD-r²SCAN, and missed in the other two. 55 of 57 were found, and missed by 0.13 eV on average (10% of the gap), and by up to 0.67. DD-r²SCAN's missed by 0.13, HISS's by 0.18 and r²SCAN's by 0.28. Differences within a host missed by 0.14 eV, which is 90% of their mean size, though those over 0.2 eV had the right sign in 93% of pairs. The only three in oxides (Ga₂O₃ and ZnO) were all about 0.4 eV too shallow (34 to 71% of their depth). HSE06's gaps of GaN and AlN are 8% too narrow, and the other hybrids' 5 to 16% too wide. Oxides' gaps may be further off.", "relaxation_energies": "Missed. 20 were too large by 0.17 eV on average (53% of the measured mean), as an offset and not a factor, and the other hybrids' were larger still. In GaN about 0.07 eV of that comes from how the measured ones are defined. Changes within a host were good to 28%, and those over 0.1 eV had the right sign in 96% of pairs. Ten phonon energies were 37% too low, largely as they leave out the ions beyond the cell.", "light": "Missed. All 16 energies were too low, by 0.45 eV on average (17%; DD-r²SCAN's missed by 12% and HISS's by 11%) and by up to 1.3 in ZnO, though changes over 0.2 eV within a host all had the right sign. Ten widths in GaN were within 11% on average, but their order was unreliable.", "cross_sections": "Missed badly. 30 of 44 got a value. The 16 that release under three times their relaxation energy were off by a median factor of 10, and by up to 10⁵. The other 14 were off by a median factor of about 6,000, and by up to 10¹⁰ or more, nearly all too low, as were all 7 at attractive centres.", "barriers": "Missed. The cross-sections' own had a value for only 11, which missed by 0.02 eV on average, or as much as their size. Of the 16 classical barriers on the curves, 8 were under 0.1 eV, and the rest were 0.12 to 2.3 eV. So a high barrier or a small cross-section here doesn't show that the real capture is slow."}, "known_error": "A random sample, of 69 levels of 25 defects, was repeated in HSE06 in a cell about twice as large, at one k-point. In gaps over 2 eV the levels moved by 0.3% of the gap on average, the relaxation energies by 1.5% of their mean and the barriers by 5% of theirs. In narrower gaps those were 1.3%, 7% and 27%, the last mostly in a few cases. Cross-sections typically moved under twofold, but at worst by over 10⁵ (in Ge). By the later, fuller set of those repeats, about one in nine distances between the minima, and one in seven Huang–Rhys factors, moved by 10% or more. Searching 26 crossings in all coordinates changed their barriers by about 20% of their mean, and lowered 5 by over 0.1 eV. In a small cell, VASP's HSE06 repeated 172 sums of the two relaxation energies to 0.3% of their mean in the wider gaps, and to 0.5% in the narrower. In one more it ended in another electronic state, and was 55% higher. A barrier that rests on an extended curve is rough. Searching 61 defects again, with three times the random moves, found a lower state at 7 of their 183 stable charges (4%).", "definitions": "Q is the mass-weighted distance along the straight line from the higher charge's minimum (x = 0) to the lower's (x = 1). A charge's relaxation energy is its energy at the other's structure above its own minimum. Its phonon energy is from the cell's curvature along Q about that minimum, and its Huang–Rhys factor counts the phonons in its relaxation. A barrier on the curves is the least classical energy at which the two states meet, with the carrier at its band's edge. Tunnelling or a crossing off the line can make a real activation energy far lower, and a repulsive centre's field adds to it. Marcus's is (released − λ)²/4λ, for the mean relaxation energy λ, where the two are within twofold. A capture is inverted if it releases more than the final charge's relaxation energy. Light's energies are vertical ones, between the level and that band's edge. They're given where they lie in the gap and both charges keep the carrier on the defect, and don't show that it glows. A width is at half height, for a Gaussian. It takes one vibration along the line for all those in the cell, and so is narrower than they would give wherever soft and stiff ones both take part. A cross-section is for direct capture by many phonons alone, into one final structure, and is the coefficient over √(3kT/m), with the density-of-states mass. It leaves out capture through excited or hydrogen-like states, other vibrations, Auger capture and light, so a real one can be far larger. The carrier is taken to be in its band, though many oxides trap holes by themselves. A host's atom between the sites, with an empty site beside it, has sometimes just swung aside by about 1 Å, with its bonds whole. A small v is a vacancy.", "notes_with_values_in_HSE06_unless_they_name_another_method": ["In this host HSE06 traps a hole with no defect, about 0.11 eV from its band's edge. So a defect binds one only by as much as its level is deeper than that.", "Some of these results are doubtful; see the notes after them."], "band_gap_eV": {"HSE06": 5.72, "DD-r²SCAN": 6.58, "HISS": 6.58, "r²SCAN": 4.59}, "level_above_valence_band_eV": {"HSE06": 1.73, "DD-r²SCAN": 1.93, "HISS": 2.18, "r²SCAN": 0.74}, "distance_between_the_minima_u½Å": {"HSE06": 5.38, "DD-r²SCAN": 5.35, "HISS": 5.43, "r²SCAN": 5.16}, "longest_move_of_an_atom_Å": {"HSE06": 0.68, "DD-r²SCAN": 0.68, "HISS": 0.69, "r²SCAN": 0.65}, "part_of_each_relaxation_energy_from_ions_beyond_the_cell_eV": 0.28, "states": [{"charge": 3, "net_spin_μB": 0, "structure_in_HSE06": "One N lies between the sites, with 2 O at 1.42 Å, 1 Ti at 1.97 Å and 2 Hf at 2.49 to 2.80 Å. One Ti lies 0.43 Å from a 7-fold site of Hf, with 6 O at 1.90 to 2.51 Å and 1 N at 1.97 Å. A 3-fold site of O is empty, 1.05 Å from the N and 2.37 Å from the Ti. Those two atoms are 1.97 Å apart. Of the host's other atoms, these have drawn apart: Hf–O from 2.04 to 2.79 Å.", "relaxation_energy_eV": {"HSE06": 2.34, "DD-r²SCAN": 2.38, "HISS": 2.69, "r²SCAN": 1.65}, "phonon_energy_meV": {"HSE06": 63, "DD-r²SCAN": 63, "HISS": 68, "r²SCAN": 58}, "Huang_Rhys_factor": {"HSE06": 36.0, "DD-r²SCAN": 37.0, "HISS": 39.0, "r²SCAN": 27.0}}, {"charge": 2, "net_spin_μB": 1, "structure_in_HSE06": "One N lies 0.89 Å from a 3-fold site of O, with 1 O at 1.36 Å, 1 Ti at 2.01 Å and 1 Hf at 2.34 Å. One Ti lies on a 7-fold site of Hf, with 6 O at 1.91 to 2.25 Å and 1 N at 2.01 Å. Those two atoms are 2.01 Å apart.", "relaxation_energy_eV": {"HSE06": 2.66, "DD-r²SCAN": 2.82, "HISS": 2.5, "r²SCAN": 3.02}, "phonon_energy_meV": {"HSE06": 37, "DD-r²SCAN": 38, "HISS": 39, "r²SCAN": 37}, "Huang_Rhys_factor": {"HSE06": 67.0, "DD-r²SCAN": 70.0, "HISS": 61.0, "r²SCAN": 77.0}}], "electron_capture": {"reaction": "N_O–Ti_Hf(+3) + e⁻ → N_O–Ti_Hf(+2)", "centre": "attractive", "energy_released_eV": {"HSE06": 3.99, "DD-r²SCAN": 4.65, "HISS": 4.4, "r²SCAN": 3.85}, "barrier_rests_on_an_extended_curve_in": "HSE06, DD-r²SCAN, HISS and r²SCAN", "barrier_on_the_curves_eV": {"HSE06": 0.04, "DD-r²SCAN": "0.0 to 0.1, by where the extension begins", "HISS": 0.05, "r²SCAN": 0.02}, "Marcus's_barrier_eV": {"HSE06": 0.22, "DD-r²SCAN": 0.4, "HISS": 0.31, "r²SCAN": 0.24}, "emitted_light_eV": {"HSE06": 1.33, "DD-r²SCAN": 1.83, "HISS": 1.9, "r²SCAN": 0.83}, "no_cross_section": "No usable electron–phonon coupling was obtained."}, "hole_capture": {"reaction": "N_O–Ti_Hf(+2) + h⁺ → N_O–Ti_Hf(+3)", "centre": "repulsive", "energy_released_eV": {"HSE06": 1.73, "DD-r²SCAN": 1.93, "HISS": 2.18, "r²SCAN": 0.74}, "barrier_on_the_curves_eV": {"DD-r²SCAN": 0.08, "HISS": 0.09}, "Marcus's_barrier_eV": {"HSE06": 0.06, "DD-r²SCAN": 0.04, "HISS": 0.02, "r²SCAN": 0.27}, "absorbed_light_that_frees_the_carrier_eV": {"HSE06": 4.39, "DD-r²SCAN": 4.75, "HISS": 4.68, "r²SCAN": 3.76}, "no_cross_section": "No usable electron–phonon coupling was obtained."}, "agreement_between_methods": {"the_level_lies": {"in the gap's lower half": "HSE06, DD-r²SCAN, HISS and r²SCAN"}, "the_lower_barrier_on_the_curves_is": {"the electron's": "HSE06 and r²SCAN", "neither, within 0.05 eV or both too high": "HISS"}, "the_electron's_capture_is": {"inverted": "HSE06, DD-r²SCAN, HISS and r²SCAN"}, "the_hole's_capture_is": {"not inverted": "HSE06, DD-r²SCAN, HISS and r²SCAN"}, "range_of_λ_among_the_hybrids_as_percent_of_its_mean": 4}, "atoms_in_HSE06": {"orbital_that_takes_the_carrier": "By Löwdin's projections at x = 0.5 and one k-point, which can make like atoms differ, it has 54% on N1 (mostly p), 25% on O2 (mostly p) and 7% on O1 (mostly p), and 1% on the half of the atoms that is furthest from the defect.", "bonds_and_near_distances_that_change_most_Å_from_+3_to_+2": ["N1–O2 1.422 → 2.457", "Hf4–O2 2.788 → 2.128", "O1–Ti1 2.506 → 2.254", "Hf3–N1 2.804 → 3.042", "Hf3–O2 2.412 → 2.204", "Hf4–O11 2.048 → 2.223"], "columns": "atom | place at x = 0, in Å from the defect's middle | move to x = 1, in Å | moments at x = 0 and 1, in μB | Bader charges likewise", "nearest_atoms": ["N1 | 0.55 -0.18 0.39 | -0.10 -0.38 -0.03 | 0.00 0.69 | -0.19 -0.43", "Ti1 | -1.06 0.92 0.12 | 0.28 0.09 0.05 | 0.00 -0.01 | 2.33 2.35", "O1 | 0.38 -0.28 1.79 | -0.03 0.03 -0.12 | 0.00 0.14 | -0.92 -0.88", "O2 | 0.86 1.20 0.26 | 0.06 0.65 0.20 | 0.00 0.06 | -0.86 -1.29", "O3 | -1.39 2.23 -1.21 | 0.06 0.01 0.04 | 0.00 0.00 | -1.34 -1.34", "O4 | -1.71 2.27 1.37 | 0.01 0.02 0.02 | 0.00 0.00 | -1.36 -1.36", "O5 | -2.18 -0.31 1.17 | 0.05 0.04 0.01 | 0.00 0.01 | -1.37 -1.38", "O6 | -1.66 -0.26 -1.39 | 0.07 0.02 0.00 | 0.00 0.01 | -1.38 -1.38", "Hf1 | 2.34 -1.82 -0.16 | 0.00 -0.03 -0.01 | 0.00 0.02 | 2.75 2.74", "Hf2 | -0.29 -1.44 -2.52 | 0.00 0.00 0.00 | 0.00 0.01 | 2.76 2.75", "O7 | 1.43 -2.37 -1.98 | 0.01 -0.01 -0.01 | 0.00 0.00 | -1.37 -1.37", "O8 | 2.98 -0.34 1.21 | -0.02 0.01 -0.04 | 0.00 0.01 | -1.39 -1.39", "O9 | 0.91 0.11 -3.06 | 0.01 -0.01 -0.01 | 0.00 0.00 | -1.36 -1.37", "O10 | 1.01 -3.19 0.54 | 0.05 -0.10 -0.04 | 0.00 0.02 | -1.36 -1.35", "Hf3 | 1.90 1.17 2.44 | -0.02 0.07 -0.08 | 0.00 0.02 | 2.77 2.77", "Hf4 | 2.33 3.49 -0.34 | -0.12 -0.12 0.07 | 0.00 0.00 | 2.77 2.78", "O11 | 3.32 4.89 -1.45 | -0.01 0.00 0.01 | 0.00 0.00 | -1.38 -1.40"]}, "curves_in_HSE06": {"columns": "x | Q in u½Å | the cell's energy in eV above its own minimum, of N_O–Ti_Hf(+3) | of N_O–Ti_Hf(+2). Brackets mark a point that the curve leaves out, as one charge's electrons are changing their state there or before it, and a dash one that wasn't obtained.", "points": ["-0.33 | -1.78 | 2.670 | (5.433)", "-0.26 | -1.42 | 1.451 | (4.136)", "-0.19 | -1.01 | 0.624 | (3.214)", "-0.14 | -0.76 | 0.315 | (2.849)", "0.00 | 0.00 | 0.000 | (2.380)", "0.17 | 0.90 | 0.237 | (2.462)", "0.33 | 1.79 | 0.679 | 1.992", "0.50 | 2.69 | 1.102 | 1.099", "0.67 | 3.59 | 1.443 | 0.492", "0.83 | 4.48 | 1.736 | 0.126", "1.00 | 5.38 | 2.059 | 0.000", "1.18 | 6.33 | 2.535 | 0.155", "1.34 | 7.23 | 3.203 | 0.621", "1.51 | 8.11 | (4.141) | 1.424", "1.67 | 8.98 | (5.437) | 2.626"]}, "host_crystal": {"primitive_cell_Å": ["5.1136 0.0000 -0.0068", "0.0000 5.1816 0.0000", "-0.8647 0.0000 5.2237"], "supercell_matrix": [[-1, 2, -1], [1, 2, 1], [2, -1, -1]], "nearest_image_Å": 12.4, "means_over_directions_in_r²SCAN": {"optical_permittivity": 4.55, "static_permittivity": 17.6, "mean_longitudinal_optical_phonon_meV": 83}, "masses_of_one_band_and_valley_in_HSE06": {"electron": {"density_of_states": 1.6, "harmonic_mean": 1.3}, "hole": {"density_of_states": 3.1, "harmonic_mean": 2.7}}}, "notes_on_the_results": {"notes_with_values_in_HSE06_unless_they_name_another_method": ["In N_O–Ti_Hf(+3), N has left its site.", "At the other charge's structure N_O–Ti_Hf(+3) has a lower electronic state than the one whose values are given: by 0.30 eV in HSE06 (net spin 2 μB), 0.49 eV in DD-r²SCAN (net spin 2 μB), 0.47 eV in HISS (net spin 2 μB) and 0.29 eV in r²SCAN (net spin 2 μB).", "When the lowest N_O–Ti_Hf(+3) was given an electron, it relaxed to a state 1.60 eV above the lowest N_O–Ti_Hf(+2).", "In HSE06, DD-r²SCAN, HISS and r²SCAN the carrier changes its orbital on the defect between the minima. The curves keep to one orbital, so barriers beyond that change are less sure.", "In HSE06, DD-r²SCAN, HISS and r²SCAN an atom moves by over 0.6 Å, so one straight vibration describes the change only roughly."]}, "run_times": ["HSE06 relaxation and search for lower electronic states in our DFT code, 4 runs (144 atoms): 33 to 47 s each on one H100.", "HSE06 in our DFT code: both charges' relaxations, the points of both curves, and the searches for lower electronic states (144 atoms): 368 s on one H100.", "HSE06 relaxation of the perfect supercell, and band edges in the primitive cell, in our DFT code (144 atoms): 19 s on one H200.", "HSE06 electron–phonon couplings with the band edges in our DFT code (144 atoms): 69 s on one H100.", "DD-r²SCAN in our DFT code: both charges' relaxations, the points of both curves, and the searches for lower electronic states (144 atoms): 448 s on one H100.", "DD-r²SCAN relaxation of the perfect supercell, and band edges in the primitive cell, in our DFT code (144 atoms): 17 s on one H200.", "HISS in our DFT code: both charges' relaxations, the points of both curves, and the searches for lower electronic states (144 atoms): 464 s on one H100.", "HISS relaxation of the perfect supercell, and band edges in the primitive cell, in our DFT code (144 atoms): 49 s on one H200.", "r²SCAN in our DFT code: both charges' relaxations, the points of both curves, and the searches for lower electronic states (144 atoms): 1,609 s on 32 vCPUs (AMD EPYC 9755).", "r²SCAN relaxation of the perfect supercell, and band edges in the primitive cell, in our DFT code (144 atoms): 20 s on 32 vCPUs (AMD EPYC)."]}